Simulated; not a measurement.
{"formula": "FrMoCl6", "space_group": "C2/c", "property": "magnetic ground state among collinear orders", "method": {"name": "r²SCAN+U+rVV10 (U = 2.7 eV on Mo)", "program": "dft", "known_error": "On oxides and halides with a U in our tests, it told rightly whether a magnet has a net moment or is an antiferromagnet in 158 of 184, missed measured ordered moments by 0.3 μB on average, and gave an order to 10 of 11 that really have none."}, "notes": ["The moments are spins alone, and a site's is that within a sphere whose radius is about 0.4 of its atom's shortest bond. That holds only a third to three quarters of a 4d or 5d ion's spin.", "The values with spin–orbit coupling rest on a further run, with no atom moved and the spins started along c. All the others leave it out.", "Nearly all the compounds of Fr from which the hull is built are copies of like elements' compounds, so a missing competing phase is likelier than usual."], "caution": "Some of these results are doubtful; see the notes after them.", "structure": {"cell": {"a": 12.064, "b": 6.24, "c": 12.328, "beta": 101.55}, "sites": [["Fr", "4e", 0, 0.1095, 0.25], ["Mo", "4c", 0.25, 0.25, 0], ["Cl", "8f", 0.0806, 0.3906, 0.9001], ["Cl", "8f", 0.155, 0.0579, 0.5398], ["Cl", "8f", 0.2148, 0.4167, 0.1612]], "relaxed_in": "r²SCAN+U+rVV10 (U = 2.7 eV on Mo)", "starting_structure": "a guess, made by putting other elements into another crystal's structure, with its cell estimated from like compounds, by learned potentials and a fit to DFT's volumes"}, "values": {"magnetic_order": "ferromagnetic", "kind_of_order_is_decided_in_this_method": false, "net_moment_μB_per_formula_unit": 1.0, "magnetisation_T": 0.051, "site_moments_μB": {"Mo": 0.77}, "with_spin_orbit": {"sizes_of_spin_moments_μB": {"Mo": 0.77}, "net_spin_moment_μB_per_formula_unit": 1.0}, "without_it_on_the_same_k_points": {"sizes_of_spin_moments_μB": {"Mo": 0.77}, "net_spin_moment_μB_per_formula_unit": 1.0}, "list_of_orders": [{"order": "spins opposed in none of the Mo–Mo pairs at 6.24 Å, none at 6.79 Å and half at 6.91 Å", "energy_meV_per_magnetic_atom": -1.5}, {"order": "spins opposed in none of the Mo–Mo pairs at 6.24 Å, all at 6.79 Å and none at 6.91 Å", "energy_meV_per_magnetic_atom": -0.6}, {"order": "spins opposed in none of the Mo–Mo pairs at 6.24 Å, all at 6.79 Å and all at 6.91 Å", "energy_meV_per_magnetic_atom": -0.6}, {"order": "spins opposed in none of the Mo–Mo pairs at 6.24 Å, all at 6.79 Å and half at 6.91 Å", "energy_meV_per_magnetic_atom": -0.4}, {"order": "spins opposed in all of the Mo–Mo pairs at 6.24 Å, half at 6.79 Å and half at 6.91 Å", "energy_meV_per_magnetic_atom": 0.0}, {"order": "parallel spins", "energy_meV_per_magnetic_atom": 0}]}, "ground_state": {"method": "r²SCAN+U+rVV10", "program": "dft", "energy_above_hull_meV_per_atom": 3}, "notes_on_the_results": {"notes": ["By their coarse meshes of k-points, the list's energies can be several meV off.", "The magnetic order is undecided, since the lowest states are too close to rank with confidence. One of them has opposed spins and no net moment, and the values are for another.", "No state is clearly lower than this one, of those found from nine collinear starts. The list's distances and energies, per Mo, are from rougher runs with fewer k-points, on the structure relaxed from parallel spins. With the full k-points, and relaxed only where that promised a gain, the best other state lies 0.1 meV per Mo lower. That is so slight that parallel spins are shown by convention. The gap depends on the order: in r²SCAN+U+rVV10 and on the same k-points, another state, with opposed spins and no net moment, has a gap that is 0.11 eV wider. In the rougher runs, an opposed order at −0.6 meV per Mo has a gap in r²SCAN+U+rVV10 that is 0.22 eV wider than parallel spins'. The list leaves out further states, from −0.2 up.", "The electrons with a U may settle in several states, and this is the lowest that a search found in this cell.", "The gap in r²SCAN+U+rVV10 may be too narrow, but a U on Mo or W can also open a gap in a crystal that is really a metal."]}}